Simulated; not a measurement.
{"property": "adsorption energy", "adsorbate": "benzotriazole", "adsorbate_name": "benzotriazole", "adsorbate_formula": "C6H5N3", "surface": "bare TiN(100)", "series": ["Adsorption of aromatic rings on bare TiN(100), changing the ring", "Adsorption of benzotriazole on the bare (100) faces of cubic nitrides and carbides, changing the compound", "Adsorption of benzotriazole on the metals, nitrides and oxides that meet in selective deposition, changing the surface"], "definition": "The energy of the slab with one adsorbate, less those of the relaxed clean slab and the free adsorbate, so that a negative one means binding. It has no zero-point, thermal or spin–orbit term.", "method": "Plane-wave PAW DFT, with a dipole correction and Gaussian smearing of 0.2 eV, extrapolated to none. r²SCAN+rVV10 relaxed the slabs at a cutoff of 570 eV with a shifted 2×2 mesh, and their energies are single points with a Γ-centred 3×3 mesh. rev-vdW-DF2 and vdW-DF2 each relaxed the lowest structure and its references again, with no search of its own (so a looser form may be lower in it) and with the slab scaled to its own lattice, at 510 eV (570 for vdW-DF2). The free adsorbate is in a box, at Γ with 0.01 eV of smearing, relaxed from a conformer that the learned potential OrbMol chose. The DFT code's cutoffs are the middle of a smooth edge, and its single points have its search for lower electronic states. The slab's runs have no spin.", "slab": "The slab was cut from the bulk crystal, with 4 atomic layers. The lowest 2 are held at the bulk's places. Its cell has 52 Ti and 52 N, and one adsorbate on one side, which is 0.86 per nm².", "search": "The learned potential PET-MAD with D3 and another learned potential proposed poses from 240 starts and 64 further moves. DFT took a few steps in 10 trials, and went on to relax 4. The search was for the whole molecule, and didn't look for its reactions, whose products may lie much lower. Starts were put in contact, so a barrier may lie between the gas and a structure here.", "known_errors": "Against 5 measured energies of small molecules on RuO₂, IrO₂ and TiN, r²SCAN+rVV10 failed our check. It missed them by 0.47 eV on average (41% of their mean), mostly binding too strongly. The other methods' errors in the energies were 31% in rev-vdW-DF2, 17% in vdW-DF2 and 36% in RPBE. Against the RPA on its own structures, on Cu, Ru, Mo and TiN, r²SCAN+rVV10 bound molecules more strongly by 0.42 eV on average (44%, in 38 cases), and atoms and radicals by 0.45 eV (12%, in 17). rev-vdW-DF2 did so by 21% and 13%. In 70 random cases, two searches that were at least as thorough as this one differed by over 0.05 eV in five (by up to 1.2 eV, or about 50%), and in a sixth only one of them found a minimum with the molecule whole. So a lower structure is missed in a few per cent or more. In 25 cases, 1.3 to 2 times the area moved the energy by 0.02 eV on average (1%), and 0.19 at most. On ten metallic faces two more held layers moved CO's and O's energies by 0.06 eV on average (2%), and by 0.13 at most. ", "doubts": ["Some of these results are doubtful; see the notes after them."], "adsorption_energy_eV": {"r²SCAN+rVV10": -1.62, "rev-vdW-DF2": -1.42, "vdW-DF2": -1.29}, "agreement": "The 3 functionals agree on the sign. They span 0.33 eV, or 20% of r²SCAN+rVV10's value.", "log10_of_the_desorption_rate_per_s": {"about": "Only an estimate, which takes the binding energy for the barrier. Its prefactor of 1e16 per second is assumed, and could be off by two or three powers of ten. Each 0.1 eV of error in the energy is about another, and r²SCAN+rVV10 mostly binds too strongly, so the true rate is probably higher, and may lie outside the range. A reaction may come first.", "150 °C": {"r²SCAN+rVV10": -3, "range_over_the_functionals": [-3, 1]}, "300 °C": {"r²SCAN+rVV10": 2, "range_over_the_functionals": [2, 5]}}, "in_r²SCAN+rVV10": {"geometry": {"about": "A bond here is a distance within 0.4 Å of the sum of two covalent radii, or 0.3 Å with H.", "binding": "2 of its N are each bonded to 1 Ti of the surface.", "bonds_to_the_surface": {"adsorbate N (which had bonds to 2 N) to surface Ti (which had 5 N among its neighbours)": {"ang": [2.18], "bond_index_ICOBI": [0.44]}, "adsorbate N (which had bonds to 1 C and 1 N) to surface Ti (which had 5 N among its neighbours)": {"ang": [2.21], "bond_index_ICOBI": [0.4]}}, "height_of_its_lowest_N_over_the_outermost_N_and_Ti_ang": 2.08, "its_most_changed_bonds_free_and_adsorbed_ang": {"N–N": [[1.288, 1.345], [1.359, 1.366]], "C–C": [[1.382, 1.394], [1.409, 1.399], [1.38, 1.39], [1.406, 1.412]], "C–N": [[1.376, 1.364], [1.358, 1.361]]}, "largest_move_in_the_slab_but_for_H_ang": {"Ti": 0.14}, "shortest_distance_to_its_periodic_images_ang": 6.99}, "parts_of_the_energy_eV": {"straining_the_slab": 0.47, "straining_the_adsorbate": 0.1, "joining_the_two_in_those_shapes": -2.19}, "rVV10's_term_within_the_whole_eV": -0.39, "bader_charges_e": {"net_on_the_adsorbate's_atoms": -0.49, "at_its_closest_bonds_before_and_after": {"adsorbate N (which had bonds to 2 N)": [-0.05, -0.27], "adsorbate N (which had bonds to 1 C and 1 N)": [-0.53, -0.77], "surface Ti (which had 5 N among its neighbours)": [1.84, 1.89]}}, "dipole_of_the_free_adsorbate_debye": 4.06, "work_function_clean_and_covered_eV": [2.78, 2.5], "d_band_centre_of_the_clean_site_from_the_fermi_level_eV": {"Ti": 0.83}, "structure": {"about": "In Å, from the slab's nearest atom, with z along the outward normal.", "cell_ang": [[10.77, 0.0, 0.0], [0.0, 10.77, 0.0], [0.0, 0.0, 27.0]], "adsorbate": ["C 3.21 -2.31 5.29", "C 2.24 -1.71 6.10", "C 1.19 -0.98 5.57", "C 1.13 -0.87 4.19", "N 0.28 -0.26 3.32", "N 0.67 -0.46 2.03", "N 1.79 -1.21 2.05", "C 2.10 -1.48 3.35", "C 3.15 -2.21 3.90", "H 4.01 -2.88 5.75", "H 2.32 -1.82 7.18", "H 0.44 -0.51 6.21", "H -0.55 0.28 3.50", "H 3.89 -2.68 3.26"], "nearest_atoms_of_the_slab": ["Ti 0.00 0.00 0.00", "Ti 2.46 -1.64 0.00", "N 0.38 -2.10 -0.09", "N 2.08 0.45 -0.09", "N -2.10 -0.41 0.03", "N 2.88 -3.73 0.02", "N -0.43 2.09 0.03", "N 4.55 -1.23 0.03", "Ti 4.95 -3.30 -0.13", "Ti -1.68 -2.48 -0.14", "Ti 0.81 -4.14 -0.14", "Ti 1.64 2.50 -0.14", "Ti 4.13 0.84 -0.14"]}}, "as_the_other_functionals_relaxed_it": {"rev-vdW-DF2": {"lattice_longer_by_percent": 0.1, "bond_from_its_N_to_Ti_ang": 2.21}, "vdW-DF2": {"lattice_longer_by_percent": 2.5, "bond_from_its_N_to_Ti_ang": 2.23}}, "orbital_levels_from_the_vacuum_eV": {"about": "An empty level within 1.2 eV of the vacuum is left out.", "r²SCAN+rVV10": {"free_adsorbate": {"highest_filled": -6.32, "lowest_empty": -2.14}}}, "notes_on_the_results": {"doubts": ["In r²SCAN+rVV10, the DFT code gave the warning density_in_vacuum for the slab with the adsorbate.", "In rev-vdW-DF2, the DFT code gave the warning density_in_vacuum for the slab with the adsorbate."]}, "runs_below": "They are those on the slab with its adsorbate, and any that ran out of memory. The references' had like inputs, and are left out with their warnings. The first steps were stopped after six on purpose, which the DFT code can call a failure.", "run_times": ["relaxations with a learned potential, and not DFT (118 atoms): 41 s on one shared H100.", "search for poses with the learned potential PET-MAD-S 1.6.0 and D3 (118 atoms): 1,558 s on 16 vCPUs (AMD EPYC).", "r²SCAN+rVV10 first steps from several poses in the DFT code, 3 runs (118 atoms): 540 to 1,150 s each on 8 vCPUs (AMD EPYC).", "r²SCAN+rVV10 relaxation, 4 runs (118 atoms): 473 to 1,290 s each on 8 vCPUs (AMD EPYC).", "r²SCAN+rVV10 single point, 3 runs (118 atoms): 270 to 471 s each on 16 vCPUs (AMD EPYC).", "run in the DFT code that needed more memory: 362 s on 8 vCPUs (AMD EPYC).", "rev-vdW-DF2 relaxation (118 atoms): 480 s on 8 vCPUs (AMD EPYC).", "rev-vdW-DF2 single point (118 atoms): 52 s on 16 vCPUs (AMD EPYC).", "vdW-DF2 relaxation (118 atoms): 840 s on 8 vCPUs (AMD EPYC).", "vdW-DF2 single point (118 atoms): 105 s on 16 vCPUs (AMD EPYC)."]}